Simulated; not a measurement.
{"formula": "Mn", "space_group": "Im-3m", "property": "altermagnetism and spin splitting", "method": {"name": "r²SCAN", "program": "dft", "known_error": "Its classing of a given order agreed with a second analysis for all 137 antiferromagnets in our tests, so it is as sure as the calculated order and structure."}, "notes": ["These values belong to the calculated collinear order, which may well not be the real one, and another order would have others.", "In the calculated order, spins are opposed in all of the Mn–Mn pairs at 2.69 Å and in none at 3.10 Å. The real crystal's pattern can be another.", "The remaining notes are on the crystal's structure and ground state.", "r²SCAN can give a metal moments that are too large, or that the real one lacks, and can choose the wrong order.", "r²SCAN's large moments on Mn made several metals' volumes over 5% too large in our tests."], "structure": {"cell": {"a": 3.103}, "sites": [["Mn", "2a", 0, 0, 0]], "relaxed_in": "r²SCAN", "starting_structure": "a calculated one from the Alexandria database"}, "values": {"is_altermagnet": false, "largest_spin_moment_within_a_sphere_μB": 3.84}, "measured": ["Measured on Mn (α-Mn, I-43m): ordered moment 1.78 μB (for Mn, second of four inequivalent moments).", "Measured on Mn (α, I-43m): ordered moment 1.9 μB (for Mn, site I, low temperature).", "Measured on Mn (α (A12), I-43m): ordered moment 0.5 μB (for Mn, 24g1 site)."], "ground_state": {"method": "r²SCAN", "program": "dft", "energy_above_hull_meV_per_atom": 0, "magnetic_order": "antiferromagnetic"}, "notes_on_the_results": {"notes": ["It isn't an altermagnet, since a translation takes one spin's atoms to the other's, which makes the two spins' bands the same at every k-point. None of the orders that were searched is one.", "The remaining notes are on the crystal's structure and ground state.", "The crystal's relaxation began in space group P6_3/mmc with 6 atoms in the primitive cell, and didn't keep that symmetry, though it ended within 0.03 Å of some that it had lacked."]}}